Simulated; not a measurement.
{"formula": "Fe3Pd12Pt", "space_group": "P4/mmm", "property": "magnetic ground state among collinear orders", "method": {"name": "r²SCAN", "program": "dft", "known_error": "On metals of V to Ni other than oxides and halides in our tests, it told rightly whether a magnet has a net moment or is an antiferromagnet in 82 of 96, made strong magnets' net moments 14% too large on average, and gave moments to 13 of 22 that have no magnetic order. Its competing phases and elements may have used any of our builds. Put on one zero, their energies agreed within 0.13 meV per atom in nine of ten, but about one magnetic run in fifty ended in another state."}, "notes": ["The moments are spins alone, and a site's is that within a sphere whose radius is about 0.4 of its atom's shortest bond.", "A label such as Fe1 counts that element's sites, in the structure's order.", "The values with spin–orbit coupling rest on a further run, with no atom moved and the spins started along c. All the others leave it out.", "Moments that are too large can reverse the polarisation's sign, as they do in iron.", "r²SCAN puts the magnetic metals Cr, Fe and Co too low in energy beside many of their compounds, so one that has been made can seem unstable, most of all where that element is among its competing phases.", "In our tests r²SCAN made most magnetic metals' net moments too large, a few by over half. A weak moment can be several times too large, and even a large one may not be real."], "caution": "Some of these results are doubtful; see the notes after them.", "structure": {"cell": {"a": 3.877, "c": 15.479}, "sites": [["Fe", "1a", 0, 0, 0], ["Fe", "2g", 0, 0, 0.2501], ["Pd", "1c", 0.5, 0.5, 0], ["Pd", "1d", 0.5, 0.5, 0.5], ["Pd", "2h", 0.5, 0.5, 0.2471], ["Pd", "4i", 0, 0.5, 0.1237], ["Pd", "4i", 0, 0.5, 0.3694], ["Pt", "1b", 0, 0, 0.5]], "relaxed_in": "r²SCAN", "starting_structure": "a calculated one from the Alexandria database"}, "values": {"magnetic_order": "ferromagnetic", "kind_of_order_is_decided_in_this_method": true, "net_moment_μB_per_formula_unit": 14.48, "magnetisation_T": 0.73, "site_moments_μB": {"Fe1": 3.57, "Fe2": 3.55, "Pd1": 0.35, "Pd2": 0.24, "Pd3": 0.37, "Pd4": 0.36, "Pd5": 0.35, "Pt": 0.2}, "spin_polarisation_at_fermi_level_percent": -52, "with_spin_orbit": {"sizes_of_spin_moments_μB": {"Fe": 3.56, "Pd": {"from": 0.2, "to": 0.36}, "Pt": 0.17}, "net_spin_moment_μB_per_formula_unit": 14.22}, "without_it_on_the_same_k_points": {"sizes_of_spin_moments_μB": {"Fe": 3.56, "Pd": {"from": 0.22, "to": 0.37}, "Pt": 0.19}, "net_spin_moment_μB_per_formula_unit": 14.37}, "list_of_orders": [{"order": "spins opposed in none of the Fe1–Fe2 pairs at 3.87 Å, none of the Fe1–Fe1 pairs at 3.88 Å and all of the Fe2–Fe2 pairs at 7.73 Å", "energy_meV_per_magnetic_atom": -1.5}, {"order": "parallel spins", "energy_meV_per_magnetic_atom": 0}, {"order": "spins opposed in half of the Fe1–Fe2 pairs at 3.87 Å, none of the Fe1–Fe1 pairs at 3.88 Å and all of the Fe2–Fe2 pairs at 7.73 Å", "energy_meV_per_magnetic_atom": 45}, {"order": "spins opposed in all of the Fe1–Fe2 pairs at 3.87 Å, none of the Fe1–Fe1 pairs at 3.88 Å and none of the Fe2–Fe2 pairs at 7.73 Å", "energy_meV_per_magnetic_atom": 65}]}, "ground_state": {"method": "r²SCAN", "program": "dft", "energy_above_hull_meV_per_atom": 24}, "notes_on_the_results": {"notes": ["By their coarse meshes of k-points, the list's energies can be several meV off.", "The polarisation is averaged over about 0.1 eV, and is negative since it favours the minority spin.", "This is the lowest state found from 17 collinear starts. The list's distances and energies, per Fe, are from rougher runs with fewer k-points, on the structure relaxed from parallel spins. With the full k-points, and relaxed only where that promised a gain, the best other state lies 4.8 meV per Fe higher. The list leaves out further states, from +79 up."]}}